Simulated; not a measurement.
{"material": "amorphous Si₇₁Al₂₉ oxynitride with 33% N", "family": "silicate glasses and oxynitrides", "design": {"base": "Si", "second": "Al", "second_percent": 29, "third": null, "third_percent": 0, "fourth": null, "fourth_percent": 0, "nitrogen": 33}, "nominal_atomic_percent": {"Al": 11.19, "N": 20.27, "O": 41.15, "Si": 27.39}, "method": "One cell of this glass, which learned potentials quenched from the melt and DFT then relaxed. One cell's values scatter about the glass's. Springs kept the hot anions from pairing. So fast a quench leaves more disorder than a real glass has, and the composition may really crystallise or unmix. VASP then calculated the cells in r²SCAN+rVV10 at one k-point, without spin. A cell counts as relaxed if no force is over 0.15 eV/Å. A learned potential proposes how the ions follow a strain or a field, and directions in which it slides are pinned. That can leave one cell's modulus a fifth too high. The moduli are Voigt's averages, an upper bound. Neighbours are counted within 1.32 times the cation's usual distance to its three nearest anions, and their means are over the cations. The mean bond length averages each kind of bond's median. The formation energy is from the elements' crystals and molecules, whose runs had their own cutoff and k-meshes, with no correction. The electrons' responses are plain r²SCAN's. The spectrum is of independent electrons on a finer mesh, with the empty bands raised by HSE06's shift. Tauc's line is fitted where α is 30,000 to 200,000 per cm, and no gap is given where it ends well below the cells' lowest transitions. The index is at 633 nm, from ε∞ in a finite field, with that spectrum's dispersion.", "check_against_measurements": {"summary": "Against measurements on dense films and bulk glasses of oxides and oxynitrides, this method's mean error, and its root-mean-square error in a change, were: density 1% low and 5% (45 cases); Young's modulus 18% low and 21% (29 cases); index 1% high and 3% (34 cases); dielectric constant κ 3% low and 37% (76 cases); Tauc gap 13% low and 23% (31 cases, and 1 with no value). Over amorphous materials of all sorts, they were 1% high and 2% for 50 bond lengths, and 1% high and 13% for 53 coordination numbers. No formation energy or thermal conductivity was compared.", "properties": {"density": {"bar": "met", "least_change_taken_as_resolved": "12%"}, "Young's modulus": {"bar": "missed, with an error in a change of 21% (23% among films), against a bar of 11% and 64% for predicting no change", "least_change_taken_as_resolved": "26%"}, "refractive index": {"bar": "missed, with an error in a change of 4.1% among films, against a bar of 3.5% and 19% for predicting no change", "least_change_taken_as_resolved": "7%"}, "dielectric constant κ": {"bar": "missed, with an error in a change of 37% (45% among films), against a bar of 15% and 90% for predicting no change", "least_change_taken_as_resolved": "57%"}, "Tauc gap": {"bar": "missed, with an error in a change of 23%, against a bar of 9% and 39% for predicting no change", "least_change_taken_as_resolved": "26%"}, "mean bond length": {"bar": "missed, with an error in a change of 2.7% among films, against a bar of 2% and 22% for predicting no change", "least_change_taken_as_resolved": "4%"}, "mean coordination number": {"bar": "missed, with an error in a change of 13% (15% among films), against a bar of 10% and 69% for predicting no change", "least_change_taken_as_resolved": "17%"}}}, "atoms_in_the_cell": {"Al": 11, "N": 21, "O": 41, "Si": 28}, "density_g_per_cm3": 2.794, "youngs_modulus_gpa": 144.278, "mean_coordination": 4.128, "mean_bond_length_angstrom": 1.724, "formation_energy_ev_per_atom": -2.286, "static_dielectric_constant": 6.419, "refractive_index": 1.72, "tauc_gap_ev": 5.671, "bulk_modulus_gpa": 98.38, "shear_modulus_gpa": 57.455, "electronic_dielectric_constant": 2.904, "hse06_gap_between_levels_at_gamma_ev": 4.814, "failures": [], "structure_from_the_learned_potential": {"cubic_cell_side_angstrom": 10.666, "positions_angstrom": {"Al": [[1.622, 1.727, 1.082], [9.164, 1.903, 2.676], [0.612, 3.801, 2.565], [0.836, 10.641, 6.253], [5.321, 10.52, 3.056], [7.6, 4.39, 7.991], [5.394, 3.095, 3.649], [3.779, 3.248, 1.266], [1.395, 9.064, 0.781], [5.268, 5.015, 9.267], [0.178, 5.296, 4.702]], "N": [[9.003, 5.596, 4.811], [1.254, 3.79, 4.349], [10.2, 9.278, 6.216], [9.346, 3.686, 8.051], [8.562, 8.767, 8.31], [6.212, 9.687, 4.376], [1.152, 10.015, 4.445], [8.576, 5.981, 7.679], [7.995, 2.089, 1.221], [6.744, 6.965, 3.94], [6.189, 0.004, 1.487], [7.737, 0.323, 6.298], [2.978, 4.18, 7.409], [5.77, 4.15, 7.628], [3.247, 1.609, 0.311], [10.226, 1.292, 6.82], [4.388, 6.639, 9.641], [4.953, 6.882, 1.783], [7.649, 8.071, 6.009], [10.57, 2.307, 1.484], [2.97, 6.582, 3.836]], "O": [[7.28, 8.27, 1.79], [9.619, 1.744, 9.67], [2.159, 1.912, 6.186], [1.518, 0.001, 1.731], [2.296, 10.283, 7.208], [8.413, 9.723, 0.089], [4.104, 3.176, 5.151], [0.716, 7.224, 4.639], [4.624, 8.029, 5.595], [0.468, 5.606, 2.811], [3.715, 1.605, 8.292], [2.566, 6.747, 6.683], [0.452, 5.196, 6.48], [0.791, 5.648, 8.672], [4.624, 5.559, 5.631], [9.277, 4.329, 0.152], [7.048, 4.998, 9.72], [7.454, 5.712, 1.553], [9.223, 1.02, 4.153], [6.199, 7.296, 8.026], [5.889, 1.68, 10.044], [9.286, 8.255, 3.886], [8.32, 2.988, 5.642], [9.315, 3.58, 3.284], [6.028, 8.738, 10.237], [0.142, 8.906, 10.231], [3.682, 9.992, 3.114], [8.843, 7.021, 10.352], [1.147, 2.52, 8.588], [2.568, 1.544, 3.627], [4.267, 4.329, 2.737], [2.982, 8.511, 0.296], [1.089, 8.143, 2.222], [5.361, 2.466, 1.895], [5.833, 1.405, 4.222], [4.374, 3.75, 10.191], [6.73, 4.099, 3.988], [2.763, 6.029, 1.298], [2.081, 3.43, 1.62], [4.397, 9.309, 8.391], [4.941, 0.321, 6.457]], "Si": [[6.959, 9.408, 0.718], [2.417, 2.719, 4.756], [6.43, 1.573, 0.96], [2.43, 2.567, 7.648], [8.339, 7.112, 4.584], [6.58, 6.916, 2.24], [8.211, 5.57, 0.125], [1.412, 6.906, 3.126], [10.653, 8.768, 4.678], [9.261, 8.61, 9.912], [6.231, 0.311, 5.43], [3.747, 7.122, 0.48], [8.623, 9.508, 6.724], [3.827, 10.502, 7.497], [10.198, 2.245, 8.222], [4.524, 4.217, 6.496], [3.839, 5.875, 2.569], [8.933, 1.458, 5.694], [7.77, 7.412, 7.641], [10.048, 5.193, 7.819], [3.609, 6.785, 5.415], [8.262, 4.117, 4.419], [9.324, 2.661, 0.333], [1.836, 5.495, 7.403], [4.317, 2.058, 9.847], [2.217, 10.598, 3.281], [6.137, 8.177, 4.985], [5.193, 8.046, 9.061]]}}, "structure_relaxed_by_dft": {"cubic_cell_side_angstrom": 10.652, "positions_angstrom": {"Al": [[1.621, 1.724, 1.074], [9.146, 1.893, 2.671], [0.604, 3.79, 2.559], [0.834, 10.628, 6.238], [5.309, 10.518, 3.047], [7.595, 4.382, 7.98], [5.382, 3.095, 3.634], [3.767, 3.236, 1.26], [1.395, 9.059, 0.782], [5.263, 5.009, 9.255], [0.177, 5.292, 4.697]], "N": [[8.989, 5.59, 4.808], [1.243, 3.78, 4.343], [10.181, 9.269, 6.2], [9.34, 3.682, 8.039], [8.554, 8.758, 8.304], [6.215, 9.683, 4.36], [1.152, 10.003, 4.436], [8.567, 5.977, 7.681], [7.982, 2.095, 1.219], [6.725, 6.95, 3.943], [6.173, 0.004, 1.476], [7.717, 0.327, 6.299], [2.974, 4.174, 7.393], [5.77, 4.14, 7.617], [3.242, 1.602, 0.305], [10.212, 1.293, 6.802], [4.36, 6.623, 9.62], [4.952, 6.85, 1.767], [7.637, 8.068, 6.004], [10.553, 2.291, 1.488], [2.968, 6.583, 3.841]], "O": [[7.266, 8.264, 1.803], [9.605, 1.729, 9.654], [2.163, 1.905, 6.172], [1.519, 0.003, 1.723], [2.284, 10.27, 7.207], [8.404, 9.713, 0.097], [4.097, 3.174, 5.141], [0.72, 7.204, 4.635], [4.623, 8.033, 5.602], [0.462, 5.594, 2.798], [3.715, 1.601, 8.274], [2.571, 6.752, 6.694], [0.46, 5.195, 6.477], [0.795, 5.646, 8.68], [4.621, 5.556, 5.62], [9.278, 4.322, 0.153], [7.038, 4.994, 9.715], [7.466, 5.703, 1.566], [9.208, 1.009, 4.148], [6.189, 7.277, 8.015], [5.89, 1.675, 10.016], [9.275, 8.245, 3.877], [8.292, 2.981, 5.634], [9.306, 3.572, 3.281], [6.026, 8.698, 10.229], [0.149, 8.896, 10.215], [3.68, 9.957, 3.104], [8.835, 7.011, 10.342], [1.148, 2.504, 8.577], [2.577, 1.54, 3.608], [4.246, 4.316, 2.738], [2.983, 8.507, 0.3], [1.081, 8.148, 2.227], [5.349, 2.461, 1.889], [5.815, 1.411, 4.206], [4.372, 3.744, 10.174], [6.716, 4.102, 3.978], [2.738, 6.041, 1.321], [2.072, 3.427, 1.613], [4.406, 9.304, 8.381], [4.922, 0.324, 6.437]], "Si": [[6.947, 9.393, 0.72], [2.414, 2.713, 4.742], [6.424, 1.571, 0.952], [2.427, 2.564, 7.634], [8.324, 7.105, 4.577], [6.575, 6.9, 2.242], [8.208, 5.558, 0.13], [1.413, 6.892, 3.105], [10.646, 8.753, 4.669], [9.249, 8.597, 9.902], [6.218, 0.317, 5.419], [3.737, 7.11, 0.48], [8.613, 9.505, 6.725], [3.818, 10.486, 7.486], [10.182, 2.24, 8.207], [4.526, 4.213, 6.488], [3.835, 5.866, 2.578], [8.914, 1.454, 5.69], [7.759, 7.405, 7.635], [10.038, 5.189, 7.818], [3.606, 6.79, 5.419], [8.248, 4.115, 4.412], [9.319, 2.652, 0.332], [1.843, 5.496, 7.411], [4.316, 2.049, 9.831], [2.218, 10.577, 3.27], [6.13, 8.177, 4.973], [5.177, 8.025, 9.049]]}}, "run_times": ["melt and quench on the learned potential PET-MAD-S 1.6 (with VASP's single points, to correct its pressure), 6 runs (101 to 104 atoms): 3,322 to 8,966 s each on 4 vCPUs (AMD EPYC, Intel Xeon).", "r²SCAN+rVV10 relaxation in VASP, 6 runs (101 to 104 atoms): 196 to 441 s each on 16 vCPUs (AMD EPYC, Intel Xeon).", "r²SCAN response to a field in VASP, 4 runs (101 to 104 atoms): 589 to 902 s each on 16 vCPUs (AMD EPYC, Intel Xeon).", "r²SCAN+rVV10 force constants in VASP, 4 runs (101 to 104 atoms): 328 to 601 s each on 16 vCPUs (AMD EPYC, Intel Xeon).", "r²SCAN+rVV10 elastic constants in VASP, 6 runs (101 to 104 atoms): 747 to 1,146 s each on 16 vCPUs (AMD EPYC, Intel Xeon).", "HSE06 levels in VASP, 4 runs (101 to 104 atoms): 126 to 153 s each on 16 vCPUs (AMD EPYC, Intel Xeon).", "r²SCAN optical spectrum in VASP, 4 runs (101 to 104 atoms): 274 to 703 s each on 16 vCPUs (AMD EPYC, Intel Xeon)."]}